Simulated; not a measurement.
{"formula": "MgAuO2", "space_group": "P-1", "property": "relaxed structure and formation energy", "method": {"name": "r²SCAN", "program": "dft", "known_error": "On oxides and halides in our tests, it missed measured formation enthalpies by 0.07 eV per atom and volumes by 1% on average. Its competing phases and elements may have used any of our builds. Put on one zero, their energies agreed within 0.13 meV per atom in nine of ten, but about one magnetic run in fifty ended in another state."}, "notes": ["A learned potential took the relaxation's first steps, and DFT finished it. No distortion of lower symmetry was looked for, except any that an order of spins or orbitals brings, so the crystal may be unstable against one.", "The values with spin–orbit coupling rest on a further run, with no atom moved. All the others leave it out.", "The hull is built from a list of measured and predicted phases of these elements, in the same method. Most of those were relaxed by a learned potential and then loosely by DFT, which in a few left the potential's cell as it was.", "In our tests the cohesive energies of 22 transition metals missed by 0.4 eV per atom on average, and a compound carries its elements' errors in proportion.", "A label such as Au1 counts that element's sites, in the structure's order.", "The formation energy is relative to hcp Mg, fcc Au and O₂ molecules.", "In our tests on compounds of Rh, Ir, Pd, Pt or Au with oxygen or a halogen, the gap in r²SCAN was typically 30 to 50% narrower than HSE06's, which may itself be too wide."], "structure": {"cell": {"a": 3.846, "b": 5.189, "c": 5.829, "alpha": 110.08, "beta": 108.49, "gamma": 97.76}, "sites": [["Mg", "2i", 0.1993, 0.7689, 0.4955], ["Au", "1a", 0, 0, 0], ["Au", "1e", 0.5, 0.5, 0], ["O", "2i", 0.1258, 0.6521, 0.7833], ["O", "2i", 0.3677, 0.2024, 0.6329]], "relaxed_in": "r²SCAN", "before_relaxation": {"source": "a calculated one from the Alexandria database", "space_group": "P-1", "cell": {"a": 3.91, "b": 5.264, "c": 5.901, "alpha": 110.34, "beta": 108.3, "gamma": 97.86}, "sites": [["Mg", "2i", 0.1995, 0.7693, 0.4956], ["Au", "1a", 0, 0, 0], ["Au", "1e", 0.5, 0.5, 0], ["O", "2i", 0.1258, 0.6518, 0.7822], ["O", "2i", 0.3657, 0.2017, 0.6295]]}}, "values": {"formation_energy_eV_per_atom": -1.482, "energy_above_hull_meV_per_atom": 84, "cohesive_energy_eV_per_atom": 4.19, "band_gap_eV": 1.14, "gap_is_direct": false, "least_direct_gap_eV": 1.46, "density_g_per_cm3": 8.44, "volume_Å3_per_atom": 12.46, "magnetic_order": "none", "formation_energy_with_spin_orbit_eV_per_atom": -1.49, "band_gap_with_spin_orbit_eV": 1.09, "least_direct_gap_with_spin_orbit_eV": 1.38, "dimensions_of_bonding": 3, "is_polar": false, "nearest_neighbours_Å": {"Au–O": 2.01, "Mg–O": 2.04}, "neighbours": {"Mg": "5 O at 2.04 to 2.12 Å", "Au1": "2 O at 2.04 Å (180° apart) and 2 Au at 3.01 Å", "Au2": "4 O (2 at 2.01 and 2 at 2.03 Å), 2 Mg at 2.97 Å and 2 Au at 3.01 Å [AuO₄ square, angles 80 to 100°]", "O1": "2 Au at 2.03 and 2.04 Å and 2 Mg at 2.05 and 2.12 Å", "O2": "1 Au at 2.01 Å and 3 Mg (2 at 2.04 and 1 at 2.11 Å)"}, "shortest_distances_of_other_pairs_Å": {"Mg–Mg": 3.01}, "lowest_mixture_of_other_formulas": [{"formula": "MgAu2O3", "space_group": "P6_322", "share_of_atoms": 0.75, "formation_energy_eV_per_atom": -1.098, "structure_is_from": "our own calculations"}, {"formula": "MgO", "space_group": "Fm-3m", "share_of_atoms": 0.25, "formation_energy_eV_per_atom": -2.973, "structure_is_from": "the Materials Project"}], "energy_above_that_mixture_meV_per_atom": 84}, "notes_on_the_results": {"notes": ["Through its 5 O, Mg shares edges with 3 Mg and 1 Au, and corners with 2 Mg (Mg–O–Mg 136°) and 5 Au. Through its 2 O, Au1 shares corners with 4 Mg and 2 Au (Au–O–Au 115°). Through its 4 O, Au2 shares edges with 2 Mg, and corners with 6 Mg and 2 Au (Au–O–Au 115°).", "Another structure of this formula, one from the Materials Project in space group Cmmm, lies 18 meV per atom below the crystal. That structure has a formation energy of −1.501 eV per atom and 12.0 Å³ per atom, and is listed with 8 atoms in its primitive cell. On its own mesh of k-points, that structure's gap is zero in r²SCAN.", "No moments survive from a start with parallel spins.", "The band gap is indirect, from the zone-boundary point k = (0, 0, 0.5) to a point near k = (0.16, −0.34, 0.35). The least direct gap lies at a point near k = (0.19, −0.21, 0.29). Here k is in the reciprocal axes of the conventional cell."]}, "run_times": {"relaxation_and_ground_state": ["The learned potential PET-MAD, first guess at the structure, which DFT may not use (8 atoms): 12 s on 4 vCPUs (AMD EPYC).", "r²SCAN single point, 3 runs (8 atoms): from 7 s (96 k-points, spin-polarised) to 18 s (396 k-points) on 4 vCPUs (AMD EPYC), summing to 32 s.", "r²SCAN relaxation (8 atoms, 96 k-points, 6 steps): 7 s on 4 vCPUs (AMD EPYC).", "r²SCAN single point with band energies (8 atoms, 96 k-points, bands at 327 k-points): 7 s on 16 vCPUs (AMD EPYC).", "r²SCAN single point with band energies, 3 runs (8 atoms, 96 k-points): from 8 s (bands at 30 k-points) to 12 s (bands at 73 k-points) on 4 vCPUs (AMD EPYC), summing to 28 s.", "r²SCAN+SOC single point with band energies (8 atoms, 60 k-points, bands at 15 k-points): 7 s on 16 vCPUs (AMD EPYC).", "Together these used 9.0 vCPU-minutes."]}}